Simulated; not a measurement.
{"material": "amorphous SiO₂/largely crystalline HfO₂ with an oxide layer of 75% Ta and 25% B", "family": "dipole layers between amorphous silica and largely crystalline hafnia", "design": {"dopant": "Ta", "codopant": "B", "share": 25}, "added_cations_1e14_per_cm2": {"B": 1.81, "Ta": 5.44}, "method": "Learned potentials made this structure. NEP89 quenched the two films, and PET-MAD relaxed them, and then, with every mass set to 25 u, melted the middle of the stack at 5000 K, held it at 3200 K for 4.5 ps, cooled it to 1400 K in 9 ps and then to 100 K, and relaxed it. r²SCAN at 500 eV (PAW, Γ point, dipole correction) then relaxed it for up to 12 steps, towards 0.12 eV/Å. Atoms tagged 0 stayed where the potentials put them, and those tagged 2 moved as one body. The undoped stacks' and crystalline oxides' values were calculated beforehand in the DFT code, with the same PAW files. A threshold shift is the vacuum step of a blank, which is the same stack with a layer of HfO₂, less this stack's.", "check_against_measurements": "This method missed its check: for six elements, differences between mean shifts were 0.32 V off, where 0.25 was allowed and predicting no change gives 0.44. That supports a large change's direction, and not its size. The other quantities are unchecked.", "limits": "There is no silicon channel, gate metal or fixed charge, and the layer was put at the interface by hand. The potentials have no explicit long-range electrostatics. PET-MAD's energies favour large dipoles more than r²SCAN's do, so it probably exaggerates differences between layers. The slab's free faces can set its gap. The melt's height is fixed by an assumed volume for each oxide, which the added thickness mostly repeats.", "note": "This is one small glass. Its step scatters from glass to glass by 0.6 to 1.2 V, depending on the layer, so only the mean of many is a prediction. A state's shares are as the DFT code divides it among the atoms, and another division would give other shares.", "zero_of_the_shifts": "The blank only adds HfO₂ to HfO₂, which should shift nothing, yet its vacuum step lies 0.26 ± 0.05 V from that of the stack with no layer, for an unknown cause. So the zero of these shifts is unsure by about that much, and those from the blank were mostly more negative than the measured ones. This layer's mean shift is negative from the blank and positive from the stack with no layer, so the calculation doesn't show which way it moves a threshold.", "threshold_shift_of_all_cells_V": {"mean": -0.189, "standard_error": 0.071, "cells": 127, "mean_from_the_stack_with_no_layer": 0.075}, "r2SCAN": {"vacuum_step_hafnia_less_silica_eV": -1.051, "slab_gap_eV": 3.39, "highest_filled_state_shares": {"O": 0.95, "Si": 0.0, "Hf": 0.05, "Ta": 0.0, "B": 0.0}, "lowest_empty_state_shares": {"O": 0.36, "Si": 0.01, "Hf": 0.07, "Ta": 0.55, "B": 0.01}, "threshold_shift_V": -0.371, "largest_force_left_eV_per_angstrom": 0.074, "dopants": {"B": {"effective_coordination_number": 2.97, "oxygen_bond_angstrom": 1.376, "share_of_its_oxygens_on_Si": 0.0, "share_of_its_oxygens_on_Hf": 0.67}, "Ta": {"effective_coordination_number": 5.07, "oxygen_bond_angstrom": 1.932, "share_of_its_oxygens_on_Si": 0.27, "share_of_its_oxygens_on_Hf": 0.54}}, "Si_O_Si_bridges": 44, "oxygens_on_one_Si": 8, "O_O_bonds": 0}, "structure_from_the_learned_potentials": {"cell_angstrom": [10.5, 10.5, 30.0], "elements": "O O Si O O O O O O Si Si O Si Si Si O O O Si O O O Si O O O Si Si O O Si O O O Si O Si O O Si O O O O O Si O Si O Si Si O O Si Si Si O O O O O Si O O O O Si Si O O O O Hf Hf O Hf O O Hf O Hf O O Hf Hf O Hf O Hf O O O O O O Hf O O O O O Hf O Hf O O Hf Hf O O Hf O O O O O O O O O Hf O O O O Hf O O Hf Hf Hf O O Hf O Hf Hf O O O O O Hf O O O Ta Ta O Ta Ta Ta O B O O O B O O O O O Ta O O O O O O", "tags": "10000100011111010100010000011110100100011101110110011100100100010010101011121212111122212122221111112211112121212221212212112212111122222222112211111111111111111111111111", "positions_angstrom": [[5.342, 4.458, 10.351], [2.27, 1.735, 8.611], [4.449, 5.534, 6.414], [8.019, 7.15, 5.421], [8.524, 3.012, 6.646], [0.024, 4.818, 10.78], [5.318, 6.712, 5.673], [0.569, 9.319, 8.861], [6.514, 10.289, 7.911], [2.787, 0.774, 9.793], [0.398, 9.744, 13.782], [6.099, 8.375, 10.115], [2.488, 5.25, 14.772], [0.76, 1.443, 11.734], [6.81, 8.898, 8.729], [8.19, 8.846, 16.471], [5.598, 1.404, 6.048], [8.338, 9.076, 9.341], [6.651, 0.181, 6.313], [6.735, 7.722, 7.619], [9.37, 0.597, 8.065], [1.74, 2.672, 12.15], [8.494, 4.187, 7.758], [1.124, 5.967, 8.537], [9.398, 8.479, 7.112], [2.342, 7.92, 7.39], [1.857, 1.486, 7.023], [9.579, 3.56, 10.397], [3.704, 1.871, 10.634], [1.253, 8.676, 12.879], [7.746, 4.908, 12.224], [7.057, 4.287, 8.458], [2.508, 6.308, 13.558], [2.818, 5.676, 6.32], [5.484, 4.293, 8.803], [0.016, 6.512, 13.352], [4.62, 2.615, 6.546], [8.17, 0.663, 5.876], [8.886, 5.684, 7.342], [6.419, 7.548, 11.508], [9.334, 9.284, 13.998], [1.111, 10.008, 15.177], [1.88, 10.378, 6.792], [8.005, 6.852, 14.65], [2.424, 4.249, 10.045], [1.331, 5.464, 10.073], [4.791, 5.529, 8.009], [1.373, 7.073, 12.665], [6.816, 8.536, 12.744], [1.972, 9.331, 8.025], [1.638, 6.504, 7.07], [8.147, 3.858, 11.058], [3.19, 5.973, 16.029], [5.059, 5.048, 11.819], [9.27, 1.555, 6.742], [6.573, 7.714, 5.999], [1.611, 0.4, 10.839], [0.367, 1.914, 6.464], [4.869, 4.063, 5.814], [7.615, 6.401, 11.51], [4.868, 2.918, 8.148], [9.285, 6.987, 6.46], [3.149, 9.836, 9.017], [2.968, 8.761, 16.66], [9.59, 3.572, 8.786], [6.321, 9.27, 5.526], [2.948, 3.228, 11.215], [9.541, 9.507, 8.368], [10.059, 2.105, 10.893], [3.066, 2.214, 6.226], [1.659, 6.7, 11.103], [0.346, 6.641, 6.068], [4.922, 5.543, 20.304], [8.6, 4.742, 20.477], [10.08, 0.574, 20.851], [3.099, 0.772, 23.042], [4.341, 8.035, 19.968], [8.348, 9.863, 22.563], [4.307, 10.056, 20.133], [6.597, 7.458, 24.576], [1.188, 1.737, 20.273], [6.842, 2.397, 17.077], [10.165, 5.909, 20.896], [6.41, 1.776, 19.048], [10.098, 6.019, 23.053], [3.094, 4.645, 24.527], [8.352, 3.354, 24.149], [2.03, 2.095, 15.954], [4.85, 8.606, 24.147], [8.785, 5.678, 18.581], [1.35, 7.135, 22.761], [4.847, 1.89, 22.756], [4.849, 7.137, 22.758], [3.096, 9.895, 24.51], [6.338, 5.083, 16.035], [8.447, 10.036, 20.464], [3.022, 5.839, 20.991], [9.23, 4.192, 16.202], [1.177, 1.562, 18.329], [2.884, 0.671, 20.995], [10.097, 7.457, 24.576], [3.099, 6.018, 23.053], [2.762, 9.754, 18.842], [1.36, 4.997, 20.103], [3.629, 5.719, 18.643], [10.493, 3.393, 20.443], [6.598, 6.022, 23.05], [0.54, 3.21, 16.779], [10.102, 2.205, 24.57], [4.988, 7.538, 17.3], [8.349, 8.609, 24.148], [5.818, 9.104, 15.165], [8.354, 4.614, 22.57], [1.353, 1.889, 22.751], [1.344, 9.861, 22.563], [8.738, 8.412, 19.528], [6.601, 9.901, 24.519], [3.864, 0.57, 16.342], [4.854, 9.862, 22.564], [10.103, 4.647, 24.527], [1.8, 0.094, 16.939], [3.098, 2.202, 24.576], [6.828, 5.781, 20.946], [5.619, 10.172, 18.256], [4.844, 4.611, 22.57], [4.848, 3.354, 24.151], [6.56, 0.513, 20.711], [6.599, 4.648, 24.521], [2.984, 7.71, 18.488], [7.618, 4.397, 17.444], [9.85, 7.434, 18.143], [5.133, 3.491, 20.038], [8.347, 7.138, 22.759], [10.1, 0.77, 23.043], [6.598, 2.208, 24.572], [1.349, 8.605, 24.147], [6.598, 0.772, 23.044], [3.101, 7.455, 24.579], [10.098, 9.899, 24.518], [8.35, 1.889, 22.756], [5.672, 2.033, 15.041], [4.353, 1.573, 19.201], [1.351, 3.354, 24.149], [1.349, 4.61, 22.568], [6.073, 5.345, 18.508], [6.258, 4.57, 12.779], [7.642, 8.621, 14.507], [4.833, 9.398, 16.688], [8.178, 0.584, 18.654], [9.656, 5.676, 14.813], [3.922, 2.523, 15.716], [4.83, 5.613, 17.023], [1.049, 4.399, 18.197], [3.989, 2.771, 19.817], [3.406, 3.908, 14.569], [10.498, 9.513, 17.616], [1.142, 7.042, 18.938], [6.724, 1.694, 15.842], [3.754, 4.21, 12.202], [0.987, 4.67, 15.142], [7.752, 3.299, 19.28], [5.041, 6.675, 11.792], [7.551, 0.657, 15.629], [8.948, 0.024, 17.02], [8.721, 4.642, 13.473], [2.732, 3.199, 20.121], [10.078, 6.835, 16.26], [0.23, 0.655, 13.009], [4.282, 3.591, 17.125], [9.955, 1.47, 16.447]]}, "structure_after_r2SCAN": {"cell_angstrom": [10.5, 10.5, 30.0], "elements": "O O Si O O O O O O Si Si O Si Si Si O O O Si O O O Si O O O Si Si O O Si O O O Si O Si O O Si O O O O O Si O Si O Si Si O O Si Si Si O O O O O Si O O O O Si Si O O O O Hf Hf O Hf O O Hf O Hf O O Hf Hf O Hf O Hf O O O O O O Hf O O O O O Hf O Hf O O Hf Hf O O Hf O O O O O O O O O Hf O O O O Hf O O Hf Hf Hf O O Hf O Hf Hf O O O O O Hf O O O Ta Ta O Ta Ta Ta O B O O O B O O O O O Ta O O O O O O", "tags": "10000100011111010100010000011110100100011101110110011100100100010010101011121212111122212122221111112211112121212221212212112212111122222222112211111111111111111111111111", "positions_angstrom": [[5.334, 4.47, 10.347], [2.27, 1.735, 8.611], [4.449, 5.534, 6.414], [8.019, 7.15, 5.421], [8.524, 3.012, 6.646], [0.004, 4.823, 10.782], [5.318, 6.712, 5.673], [0.569, 9.319, 8.861], [6.514, 10.289, 7.911], [2.774, 0.773, 9.8], [0.299, 9.768, 13.825], [6.096, 8.381, 10.114], [2.363, 5.224, 14.748], [0.734, 1.446, 11.741], [6.81, 8.898, 8.729], [8.095, 8.857, 16.521], [5.598, 1.404, 6.048], [8.338, 9.074, 9.339], [6.651, 0.181, 6.313], [6.735, 7.722, 7.619], [9.37, 0.597, 8.065], [1.719, 2.676, 12.146], [8.494, 4.187, 7.758], [1.124, 5.967, 8.537], [9.398, 8.479, 7.112], [2.342, 7.92, 7.39], [1.857, 1.486, 7.023], [9.557, 3.568, 10.401], [3.685, 1.879, 10.634], [1.186, 8.697, 12.947], [7.722, 4.927, 12.231], [7.057, 4.287, 8.458], [2.399, 6.259, 13.514], [2.818, 5.676, 6.32], [5.484, 4.293, 8.803], [-0.083, 6.561, 13.383], [4.62, 2.615, 6.546], [8.17, 0.663, 5.876], [8.886, 5.684, 7.342], [6.38, 7.566, 11.524], [9.227, 9.326, 14.024], [0.966, 10.043, 15.241], [1.88, 10.378, 6.792], [7.907, 6.892, 14.658], [2.413, 4.289, 10.074], [1.305, 5.492, 10.088], [4.791, 5.529, 8.009], [1.274, 7.099, 12.679], [6.731, 8.57, 12.757], [1.972, 9.331, 8.025], [1.638, 6.504, 7.07], [8.128, 3.884, 11.059], [3.103, 5.97, 15.965], [5.042, 5.052, 11.816], [9.27, 1.555, 6.742], [6.573, 7.714, 5.999], [1.586, 0.409, 10.836], [0.367, 1.914, 6.464], [4.869, 4.063, 5.814], [7.586, 6.428, 11.533], [4.868, 2.918, 8.148], [9.285, 6.987, 6.46], [3.149, 9.836, 9.017], [2.806, 8.768, 16.745], [9.59, 3.572, 8.786], [6.321, 9.27, 5.526], [2.931, 3.235, 11.221], [9.541, 9.507, 8.368], [10.034, 2.115, 10.902], [3.066, 2.214, 6.226], [1.557, 6.757, 11.104], [0.346, 6.641, 6.068], [4.702, 5.499, 20.352], [8.368, 4.845, 20.499], [9.838, 0.681, 20.884], [2.859, 0.894, 23.067], [4.134, 8.174, 20.039], [8.109, 9.986, 22.588], [4.105, 10.168, 20.181], [6.358, 7.581, 24.601], [0.948, 1.836, 20.312], [6.679, 2.43, 17.088], [9.924, 6.009, 20.922], [6.204, 1.854, 19.061], [9.859, 6.142, 23.078], [2.855, 4.767, 24.552], [8.112, 3.477, 24.174], [1.871, 2.123, 16.062], [4.61, 8.728, 24.172], [8.551, 5.775, 18.593], [1.11, 7.258, 22.786], [4.608, 2.012, 22.781], [4.609, 7.26, 22.783], [2.857, 10.018, 24.535], [6.208, 5.205, 16.087], [8.224, 10.118, 20.495], [2.803, 5.952, 21.0], [9.07, 4.26, 16.232], [0.929, 1.621, 18.376], [2.673, 0.8, 21.018], [9.857, 7.58, 24.601], [2.859, 6.141, 23.078], [2.554, 9.844, 18.88], [1.133, 5.103, 20.129], [3.429, 5.781, 18.665], [10.272, 3.494, 20.483], [6.358, 6.144, 23.075], [0.361, 3.251, 16.828], [9.863, 2.327, 24.594], [4.833, 7.573, 17.401], [8.109, 8.731, 24.173], [5.691, 9.05, 15.22], [8.114, 4.736, 22.595], [1.113, 2.011, 22.776], [1.104, 9.983, 22.588], [8.543, 8.508, 19.559], [6.361, 10.023, 24.544], [3.702, 0.559, 16.307], [4.614, 9.984, 22.589], [9.864, 4.77, 24.552], [1.646, 0.133, 17.012], [2.859, 2.324, 24.601], [6.578, 5.878, 20.969], [5.429, 10.226, 18.273], [4.604, 4.734, 22.595], [4.608, 3.477, 24.176], [6.319, 0.6, 20.728], [6.359, 4.77, 24.546], [2.794, 7.784, 18.596], [7.447, 4.45, 17.467], [9.65, 7.521, 18.16], [4.934, 3.467, 20.133], [8.108, 7.26, 22.784], [9.861, 0.892, 23.068], [6.359, 2.33, 24.597], [1.109, 8.727, 24.172], [6.359, 0.895, 23.069], [2.861, 7.578, 24.604], [9.858, 10.021, 24.543], [8.11, 2.011, 22.781], [5.52, 2.046, 15.05], [4.12, 1.637, 19.152], [1.112, 3.476, 24.174], [1.109, 4.732, 22.593], [5.854, 5.272, 18.566], [6.237, 4.581, 12.779], [7.528, 8.658, 14.542], [4.679, 9.406, 16.725], [7.983, 0.652, 18.693], [9.557, 5.72, 14.848], [3.758, 2.518, 15.725], [4.663, 5.669, 17.067], [0.818, 4.464, 18.234], [3.764, 2.804, 19.828], [3.209, 3.846, 14.533], [10.344, 9.58, 17.678], [0.93, 7.107, 18.99], [6.552, 1.705, 15.865], [3.756, 4.194, 12.21], [0.858, 4.7, 15.171], [7.564, 3.353, 19.314], [5.008, 6.679, 11.789], [7.361, 0.638, 15.684], [8.78, 0.079, 17.075], [8.681, 4.655, 13.489], [2.524, 3.283, 20.119], [9.962, 6.871, 16.302], [0.196, 0.664, 13.014], [4.125, 3.632, 17.094], [9.74, 1.531, 16.461]]}, "run_times": ["melt and quench of 2 cells with the learned potential PET-MAD, 64 runs (170 atoms): 2,229 to 7,857 s each on 4 vCPUs (AMD EPYC, Intel Xeon).", "r²SCAN relaxation, 128 runs (170 atoms): 117 to 1,176 s each on 16 vCPUs (AMD EPYC, Intel Xeon).", "HSE06 single point, 4 runs (170 atoms): 427 to 1,407 s each on 16 vCPUs (AMD EPYC, Intel Xeon)."]}